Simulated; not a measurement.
{"formula": "BeSiSb2", "space_group": "I-42d", "property": "refractive index and optical absorption", "method": {"name": "r²SCAN+rVV10 by independent particles, moved to HSE06's gap, without excitons, local fields, phonons or spin–orbit coupling", "program": "dft", "known_error": "In our tests on 54 crystals with direct gaps over 1.2 eV, it missed the refractive index measured below the gap by 3% on average, while Abbe numbers were about a quarter too high, and absorption near the edge was often only half the measured."}, "notes": ["If p, d or f levels of Sb form a band edge, spin–orbit coupling mixes them, which can brighten a weak or forbidden transition, though not one that parity forbids.", "Coordinates of k are in the reciprocal axes of the conventional cell.", "The remaining notes are on the crystal's structure and ground state.", "Without spin–orbit coupling, a narrow gap in r²SCAN+rVV10 of a compound of Sb, Te, Hg or Tl can be too wide as well as too narrow.", "With spin–orbit coupling a gap in r²SCAN+rVV10 is usually too narrow, so it needn't be nearer the real one than the gap without."], "caution": "Some of these results are doubtful; see the notes after them.", "values": {"refractive_index_at_long_wavelengths": 3.39, "electronic_permittivity": 11.5, "refractive_index_at_589_nm": 4.14, "refractive_index_at_589_nm_by_polarisation": {"across c": 4.16, "along c": 4.1}, "birefringence_at_long_wavelengths": 0.027, "birefringence_at_589_nm": 0.057, "abbe_number": null, "onset_of_direct_absorption_at_1_per_μm_eV": 2.19, "onset_above_band_gap_eV": 1.27, "onset_of_direct_absorption_at_10_per_μm_eV": 2.44, "direct_absorption_at_589_nm_per_μm": 0.24, "efficiency_of_an_ideal_solar_cell_0.5_μm_thick_by_direct_absorption_percent": 6.5}, "structure": {"cell": {"a": 5.795, "c": 11.588}, "sites": [["Be", "4a", 0, 0, 0], ["Si", "4b", 0, 0, 0.5], ["Sb", "8d", 0.2283, 0.25, 0.125]], "relaxed_in": "r²SCAN+rVV10", "starting_structure": "a calculated one from the Alexandria database"}, "ground_state": {"method": "r²SCAN+rVV10", "program": "dft", "energy_above_hull_meV_per_atom": 39, "magnetic_order": "none"}, "notes_on_the_results": {"notes": ["Every transition is moved up by 0.35 eV, which makes the least direct gap 1.33 eV, as in HSE06. The band gap in HSE06 is 0.92 eV, and without phonons nothing is absorbed between the two.", "The transition across r²SCAN+rVV10's least direct gap, at a point near k = (0.01, 0, 0.08), is forbidden or nearly so: its Kane energy 2|p|²/m is under 0.01 eV. The first transition at that point whose mean Kane energy is 1 eV or more lies 1.19 eV higher.", "Direct absorption that is under 1 per μm, but can still matter in a thick piece, begins at the least direct gap of 1.33 eV.", "The polarisations' onsets lie close together: their spread, from where one reaches 1 per μm to where all do, is 0.01 eV.", "Up to 8 eV, the mean ε₂, smoothed, has a peak of 23 at 4.2 eV.", "Light of 589 nm lies above the direct gap, so the index there is the real part of a complex one, which we haven't tested and which can change fast with the wavelength. The mean index rises by 0.9262 from 656 to 486 nm, for an Abbe number of 3.4, which doesn't count, since the crystal absorbs at or near those wavelengths.", "Sunlight (AM1.5G) offers 52.0 mA/cm² above the band gap of 0.92 eV, of which a film 500 nm thick on a mirror, with no reflection at its front, absorbs 11.9 by direct transitions. With only the radiative loss of a perfect absorber with that gap, a film's efficiency would be 6.5%. With so indirect a gap a real film also absorbs with a phonon's help, as silicon does, and could be far more efficient.", "Spin–orbit coupling, which is left out, narrows the least direct gap by 0.19 eV, and may move the onsets by as much. The absorption at 589 nm could then be much stronger.", "The onsets share the error of HSE06's gap. In our tests on 27 semiconductors to which it gave under 1 eV, HSE06 missed the measured gap by 0.2 eV on average."]}, "run_times": {"this_property": ["HSE06 single point with band energies (8 atoms, 75 k-points, bands at 3 k-points): 22 s on 16 vCPUs (Intel Xeon).", "r²SCAN+rVV10 single point with independent-particle optics, 2 runs (8 atoms, 200 k-points): 24 s (1 k-point for the optics, 13 empty bands) and 3.2 min (37 empty bands) on 4 vCPUs (AMD EPYC).", "Together these used 20 vCPU-minutes."]}}